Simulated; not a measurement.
{"formula": "ZrRhZn2", "space_group": "Pmmn", "property": "optical response and colour of a metal", "method": {"name": "r²SCAN", "program": "dft", "known_error": "In our tests on 21 metals, its reflectance near 633 nm missed the measured one by 4 percentage points in the median, but by 19 to 28 in copper, TiN and AuAl₂, and in an earlier test by 38 in VN."}, "notes": ["The spectrum is that of independent particles, without local fields or spin–orbit coupling. The free electrons' damping isn't calculated, but taken as 0.1 eV. The transitions between bands are smeared by 0.1 eV, and their lifetimes, which would smooth peaks and dips, are left out.", "A reflectance is a flat surface's at normal incidence, and the colour is that of its mirror reflection in daylight. They and ε are means over polarisations. The film is free-standing and has that mean ε, and the sunlight is AM1.5G. The sphere is far smaller than the wavelength, and a value for a range is a mean over photon energy.", "The lowest plasmon is taken as the first energy at which ε₁ rises through zero with an ε₂ under 2, or under 5 if that zero is sharp. The strongest peak of energy loss can lie far higher. Over 8 eV ε₁ often grazes zero, so the plasmon can be many eV wide, and another zero could have counted. Its energy hasn't been tested against measurement."], "structure": {"origin_choice": 2, "cell": {"a": 4.523, "b": 5.76, "c": 4.799}, "sites": [["Zr", "2a", 0.25, 0.25, 0.132], ["Rh", "2b", 0.25, 0.75, 0.1815], ["Zn", "4e", 0.25, 0.5114, 0.649]], "relaxed_in": "r²SCAN", "starting_structure": "a calculated one from the Alexandria database"}, "values": {"unscreened_plasma_energy_of_free_electrons_eV": 4.11, "least_unscreened_plasma_energy_over_polarisations_eV": 3.59, "polarisation_of_plasmon_and_onset": "along b", "lowest_plasmon_eV": 14.92, "interband_onset_eV": null, "reflectance_percent": {"450 nm": 51, "550 nm": 54, "633 nm": 55, "650 nm": 56}, "permittivity_at_633_nm": {"ε1": 3.4, "ε2": 25}, "interband_ε2": {"0.5 eV": 18, "0.75 eV": 13, "1 eV": 13, "1.25 eV": 25, "1.5 eV": 28, "2 eV": 24, "3 eV": 14, "5 eV": 12}, "colour_CIELAB": {"L*": 79, "a*": -1, "b*": 3, "C*": 3}, "sunlight_absorbed_by_an_opaque_piece_percent": 46, "daylight_through_a_10_nm_film_percent": 20, "width_of_hyperbolic_range_eV": 0.0, "absorption_of_a_small_sphere_in_water_um2_per_um3": {"400 to 700 nm": 14, "700 to 1350 nm": 3.9}, "mean_interband_ε2_from_800_to_2500_nm": 19}, "ground_state": {"method": "r²SCAN", "program": "dft", "energy_above_hull_meV_per_atom": 36, "magnetic_order": "none"}, "notes_on_the_results": {"notes": ["The free electrons' plasma energy is 4.11 eV (4.0 along a, 4.7 along b and 3.6 along c). The plasmon is given for light polarised along b, where the crystal conducts best. That polarisation's ε₁ first rises through zero at 0.92 eV, but with an ε₂ of 17 that is too damped to count as a plasmon. The lowest zero that is sharp, or has little loss, is the plasmon at 14.92 eV.", "Up to 8 eV, the mean ε₂ of the transitions between bands has local peaks of 30 at 1.6 eV and 14 at 4.3 eV. For light polarised along b, the ε₂ of the transitions between bands is already over 1 at 0.3 eV, the lowest energy that is looked at, so no onset is given. A clear window, in which it stays under 1 just above the plasmon, is looked for only where the plasmon lies under 5 eV.", "At 633 nm, by axis, ε is 11 + 19i along a, −2.3 + 20i along b and 1.1 + 35i along c. Depending on the polarisation, it reflects 47% along a, 56% along b and 62% along c, a contrast of 14 points by the unrounded values.", "The absorption of a small sphere of it in water has no strong, clear peak between 0.5 and 5 eV, but rises to 45 μm² per μm³ by 5 eV. The sphere's plasmon needs ε₁ near −3.5 and a small ε₂.", "From 1.63 eV to 3.16 eV, ε₁ is negative for one polarisation and positive for another, and that is the widest of several such stretches. But to count as hyperbolic it has to be larger in size than ε₂ in both, and no such range is 0.05 eV wide. Within that stretch it comes nearest at 2.59 eV, where ε is 8.5 + 20i along a, −6.4 + 15i along b and −4.3 + 18i along c."]}, "run_times": {"this_property": ["r²SCAN single point with independent-particle optics (8 atoms, 480 k-points, 240-point k-mesh for the optics, 113 bands, k·p interpolation between the k-points): 84 s on 4 vCPUs (AMD EPYC)."]}}